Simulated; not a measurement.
{"step": "CH3NH2* → CH3NH* + H*", "face": "Al₃Ta(110)", "about": "Part of a network of reactions for the thermal atomic layer deposition of Al3Ta on itself. The slab was cut from the crystal at rev-vdW-DF2's lattice (a = 3.846, c = 8.550 Å), and is 8.1 Å thick, with its lowest 57% of atoms held and Al outermost. In rev-vdW-DF2 it had the lowest surface energy of 23 endings of 9 low-index faces that aren't polar, each in its smallest cell, at chemical potentials midway between those of the film's equilibria with its two neighbouring solids. In rev-vdW-DF2's tests of this slab with Cl, CO and an adatom, a finer k-mesh than the energies' moved an energy of adsorption by up to 0.01 eV (0.7%), a wider cell (where the site was the same) by 0.01 eV (0.6%), and more held layers by 0.04 eV (2.3%), where the percentages are of those energies' mean size.", "method": "Plane-wave PAW DFT in our DFT code. rev-vdW-DF2 made the structures and vibrations, from starts that learned potentials proposed, and r²SCAN+rVV10, optB88-vdW and RPBE are single points on those structures. optB88-vdW is close kin to rev-vdW-DF2, so their agreement shows little, and RPBE has no dispersion, so it binds large fragments too weakly. A star marks what is adsorbed. Each fragment is alone in its cell on a clean face, where a film that grows is crowded and rough. Energies are electronic, with no zero-point energy unless they say so. The slab is Al66Ta18, with its lowest 48 atoms held, in a cell of 1.40 nm² by 25 Å, with a dipole correction. Its k-mesh is 2×2 shifted for structures and 3×3 for energies, which are extrapolated from a Gaussian smearing of 0.2 eV. Each energy had a search for lower electronic states. rev-vdW-DF2's also tested for a magnet, and the other methods have spin only where it found one. Wavenumbers are with the slab held still, so by the reduced mass the stretch of a bond to one of its atoms is too low, by up to about half where that atom is much the lighter. Reactants and products are each at their lowest found, and apart, from runs that aren't among those timed here. Free molecules and solids were relaxed in rev-vdW-DF2 too, in cells and meshes of their own, and each method has one cutoff for them and the slab. Atoms count as bonded within 1.22 times the sum of their covalent radii plus 0.1 Å, and hollows of different stacking aren't told apart.", "search": "The learned potential PET-MAD began 18 scans and 40 guesses with the bonds half made, and refined the lowest, which it also tried at 24 other places. Another learned potential climbed from 32 copies of the lowest tops. DFT tried 4 of the lowest paths, and a lower one may exist. Moves between sites and conformers are taken to be faster than the step. One calculator jumped between all these structures, which is the likely cause of any warning on its trajectory's energy.", "known_errors": ["Against 15 barriers of small molecules on Ru, Rh, Ir and NiAl, derived from measurements (three are those of functionals that match molecular beams, one of them RPBE), the mean absolute error was 0.41 eV (46% of the mean size) in rev-vdW-DF2, 0.50 (55%) in r²SCAN+rVV10, 0.35 (39%) in optB88-vdW and 0.16 (18%) in RPBE. On average rev-vdW-DF2 put the 7 from the gas 0.56 eV (77%) too low, the 5 splittings on the surface 0.29 eV (31%) too low and the 3 recombinations 0.28 eV (22%) too high. In rev-vdW-DF2, 29 differences between them of over 0.2 eV (0.87 on average) were 58% off, and 86% had the right sign. So rev-vdW-DF2 missed our pass mark (0.2 eV and 25%, with differences under 50% off and 85% right in sign). RPBE met it. Trends between faces are barely tested. No measured case had a halogen, a precursor or a large ligand, or was on Mo or a silicide.", "A random 162 steps were searched again on PET-MAD alone, about three times as hard and from another seed. In rev-vdW-DF2 its top was over 0.1 eV lower (about 14% of a typical barrier) in 24, and that much higher in 11. Only 10 of the lower ones were converged saddles that lead to the products, and those were at most 0.5 eV lower.", "As a test of the program alone, VASP made r²SCAN+rVV10 single points on the same structures for 1099 steps of smaller fragments without spin. Its barriers differed from our DFT code's by a mean 0.004 eV (0.6% of their mean size), and by at most 0.03."], "outcome": "The top is a saddle that was converged on DFT's forces, with a negative curvature along its mode. DFT relaxations from its two sides gave the structures before and after it. Those could stop at 0.05 eV/Å, so either may be a shelf and no true minimum.", "top_above_the_reactants_eV": {"rev-vdW-DF2": 1.19, "r²SCAN+rVV10": 1.29, "optB88-vdW": 1.2, "RPBE": 1.29, "range": "0.10 eV, 8% of their mean size (0.10 eV without RPBE)"}, "top_above_the_free_molecule_eV": {"rev-vdW-DF2": 0.1, "r²SCAN+rVV10": 0.1, "optB88-vdW": 0.1, "RPBE": 0.68, "range": "0.58 eV, 237% of their mean size (0.00 eV without RPBE)", "signs": "agree"}, "reaction_energy_eV": {"rev-vdW-DF2": -0.19, "r²SCAN+rVV10": -0.15, "optB88-vdW": -0.26, "RPBE": -0.07, "range": "0.19 eV, 113% of their mean size (0.11 eV without RPBE)", "signs": "agree"}, "rates": {"about": "By transition-state theory, at kT/h over the highest in free energy of the top and the two sides, with no tunnelling, diffusion or count of equivalent paths. Where two fragments meet, a constant is per site, and is to be multiplied by both coverages. The adsorbate's atoms vibrate harmonically on a rigid slab, with imaginary modes and those under 50 cm⁻¹ raised to that, which understates the entropy of what is loosely bound.", "°C": [200, 300, 400], "forward": {"rev-vdW-DF2_zero_point_change_to_the_top_eV": -0.26, "rev-vdW-DF2_prefactor_over_the_top_at_300_°C_per_s": "8.9e+12", "log10_rate_constant_per_s": {"rev-vdW-DF2": [3.0, 4.8, 6.1], "r²SCAN+rVV10": [1.9, 3.9, 5.3], "optB88-vdW": [2.8, 4.7, 6.0], "RPBE": [1.9, 3.9, 5.3], "range": [1.1, 0.9, 0.8], "range_without_RPBE": [1.1, 0.9, 0.8]}}, "backward": {"rev-vdW-DF2_zero_point_change_to_the_top_eV": -0.08, "rev-vdW-DF2_prefactor_over_the_top_at_300_°C_per_s": "5.1e+13", "log10_rate_constant_per_s": {"rev-vdW-DF2": [-0.3, 2.2, 4.0], "r²SCAN+rVV10": [-0.8, 1.8, 3.6], "optB88-vdW": [-1.1, 1.6, 3.4], "RPBE": [0.0, 2.5, 4.2], "range": [1.1, 0.9, 0.8], "range_without_RPBE": [0.8, 0.6, 0.6]}}, "from_the_gas": {"about": "Of an ideal gas that is trapped at every collision, and then either leaves or takes this step, on 15 sites a nm².", "collisions_per_site_and_s_at_10_Pa": [14000.0, 13000.0, 12000.0], "log10_chance_per_collision": {"rev-vdW-DF2": [-2.8, -2.8, -2.8], "r²SCAN+rVV10": [-2.8, -2.8, -2.8], "optB88-vdW": [-2.8, -2.8, -2.7], "RPBE": [-9.0, -7.9, -7.1], "range": [6.2, 5.1, 4.4], "range_without_RPBE": [0.0, 0.0, 0.1]}}}, "in_rev-vdW-DF2": {"apart": {"CH3NH2*": "N to 1 Al", "CH3NH*": "N to 2 Al", "H*": "H to 2 Al"}, "along_the_path": {"before": {"eV_against_the_top_on_the_structures_mesh": -1.2, "parting_N5–H6_Å": 1.03, "bonded": "N to 1 Al"}, "top": {"eV_against_the_top_on_the_structures_mesh": 0.0, "parting_N5–H6_Å": 1.54, "bonded": "N to 1 Al; H to 1 Al and 1 Ta"}, "after": {"eV_against_the_top_on_the_structures_mesh": -1.61, "parting_N5–H6_Å": 2.27, "bonded": "N to 2 Al; H to 1 Al and 1 Ta"}}, "at_the_top": {"bonds_to_the_slab_Å": {"N5–Al(s)": [1.91], "H6–Al(s)": [2.0], "H6–Ta(s)": [2.27]}, "own_bonds_Å": {"C1–H2": 1.11, "C1–H3": 1.1, "C1–H4": 1.1, "C1–N5": 1.46, "N5–H7": 1.02}, "bader_charge_e": -0.9, "bader_charges_e": {"C1": 0.34, "H2": -0.02, "H3": 0.01, "H4": 0.01, "N5": -1.29, "H6": -0.29, "H7": 0.35}, "work_function_eV": {"clean": 4.01, "with_it": 3.72}, "d_band_centre_of_the_bonded_atoms_when_clean_eV": 0.47, "largest_move_of_a_slab_atom_Å": 0.19, "wavenumbers_cm-1": "1210i 48 70 137 205 217 441 477 807 1001 1024 1048 1094 1291 1402 1413 1454 2829 2913 2986 3400", "structure_Å": "C1 0.00 0.00 2.88; H2 -0.94 -0.37 2.42; H3 0.56 -0.90 3.19; H4 -0.27 0.58 3.77; N5 0.72 0.80 1.90; H6 -0.20 1.45 0.84; H7 1.27 1.55 2.31; Al(s) 1.21 0.20 0.15; Ta(s) -0.28 2.37 -1.23"}}, "notes": ["No barrier was sought between the gas and its adsorbed state."], "notes_on_the_results": {"doubts": ["The minimum just after the top lies 0.25 eV below the products apart, so the way back from there is that much higher."]}, "run_times": ["a search for a fragment's poses with the learned potential PET-MAD (91 atoms): 167 s on 16 vCPUs (AMD EPYC).", "a search for a step's saddles with the learned potential PET-MAD (91 atoms): 1,297 s on 16 vCPUs (AMD EPYC).", "rev-vdW-DF2 search for a saddle and its ends in our DFT code, with the learned potential PET-MAD choosing the steps, 2 runs (91 atoms): 510 to 1,053 s each on 16 vCPUs (AMD EPYC).", "rev-vdW-DF2 relaxation of a slab in our DFT code (84 atoms): 35 s on 16 vCPUs (AMD EPYC).", "rev-vdW-DF2 single point on a slab in our DFT code, with a search for lower electronic states, 3 runs (84 to 91 atoms): 18 to 363 s each on 16 vCPUs (AMD EPYC, Intel Xeon).", "r²SCAN+rVV10 single point on a slab in our DFT code, with a search for lower electronic states, 2 runs (84 to 91 atoms): 126 to 236 s each on 16 vCPUs (AMD EPYC).", "optB88-vdW single point on a slab in our DFT code, with a search for lower electronic states, 2 runs (84 to 91 atoms): 29 to 45 s each on 16 vCPUs (AMD EPYC).", "RPBE single point on a slab in our DFT code, with a search for lower electronic states, 2 runs (84 to 91 atoms): 28 to 44 s each on 16 vCPUs (AMD EPYC).", "searches for saddles and their ends with a learned potential, and not DFT (91 atoms): 7 s on one shared H100.", "rev-vdW-DF2 force constants of an adsorbate by finite differences in our DFT code, 2 runs (91 atoms): 422 to 793 s each on 16 vCPUs (AMD EPYC, Intel Xeon)."]}